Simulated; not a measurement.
{"formula": "YAlF6", "space_group": "Fm-3m", "property": "point defect", "of": {"defect": "F vacancy"}, "method": {"name": "r²SCAN supercell at one k-point, searched from several starting structures in PBEsol, corrected for its size, and set against HSE06's band edges", "program": "VASP 6.6.1, with our DFT code for the band edges and the permittivity, and pydefect 0.10.1 for the correction", "known_error": "Seven anion vacancies' levels were 0.6 eV from measured ones on average; formation energies were 0.5 eV off for Schottky and Frenkel pairs, nearly all in halides, and a like calculation of neutral oxygen vacancies was 0.8 eV off."}, "notes": ["The remaining notes are on the crystal's structure and ground state.", "The gap of a halide in r²SCAN is typically 25 to 35% too narrow, by our tests."], "caution": "Some of these results are doubtful; see the notes after them.", "structure": {"cell": {"a": 7.949}, "sites": [["Y", "4a", 0, 0, 0], ["Al", "4b", 0.5, 0.5, 0.5], ["F", "24e", 0.273, 0, 0]], "relaxed_in": "r²SCAN", "starting_structure": "a calculated one from the Alexandria database"}, "values": {"host_band_gap_eV": 9.56, "stable_charges": [1, 0, -1], "transition_levels": [{"charges": "+1/0", "above_valence_band_eV": 7.08, "below_conduction_band_eV": 2.48}, {"charges": "0/-1", "above_valence_band_eV": 8.26, "below_conduction_band_eV": 1.31}], "formation_energy_with_fermi_level_at_valence_band_top_eV": {"+1": -5.15, "0": 1.93, "-1": 10.19, "-2": 20.4}, "formation_energy_with_fermi_level_in_mid_gap_eV": -0.37, "growth_for_these_energies": {"favours_the_defect": "most", "chemical_potentials_from_elements_at_0_K_eV": {"F": -5.16}, "in_equilibrium_with": ["the phases into which the crystal would decompose, in its place", "elemental Al", "solid AlF₃ from the Materials Project"]}, "opposite_growth": {"chemical_potentials_from_elements_at_0_K_eV": {"F": -1.09}, "in_equilibrium_with": ["the phases into which the crystal would decompose, in its place", "F₂ gas at 1000 K and 1 bar"], "adds_to_formation_energy_eV": 4.07}, "unpaired_electrons": {"+1": 0, "0": 1, "-1": 0}, "capture_of_a_carrier": {"charge_before": 0, "captures": "hole", "zero_phonon_line_eV": 7.08, "relaxation_energy_eV": 2.08, "mean_phonon_energy_meV": 56, "huang_rhys_factor": 37.2, "classical_barrier_to_nonradiative_capture_eV": 3.0, "emission_peak_if_radiative_eV": 5.0, "emission_width_at_300_K_eV": 0.9}}, "ground_state": {"method": "r²SCAN", "program": "our DFT code", "energy_above_hull_meV_per_atom": 43, "magnetic_order": "none"}, "notes_on_the_results": {"notes": ["Charges from +1 to −3 were calculated, in a supercell of 48 atoms whose images lie 9.7 Å apart. There, at one mean-value k-point, away from Γ, VASP relaxed 15 defect structures with PBEsol, and then, with r²SCAN, the best at each charge that the defect held. A relaxation stops, often at its first step in the second functional, once it is predicted to gain under 4 meV more in the first or 8 meV in the second, and that gain is counted. One that runs out of steps may have up to 50 meV left. The size correction (after Kumagai and Oba) uses a static permittivity of 5.1.", "Aligned by the mean electrostatic potential, HSE06's valence-band top lies 1.11 eV below r²SCAN's, and its conduction-band bottom 0.27 eV above r²SCAN's, whose gap is 8.18 eV with the supercell's settings. Unless it is said below, a deep level stays put while those edges move, so its depth changes by that edge's shift.", "At a charge of +1, its nearest Al (at first 1.80 Å away) moves about 0.15 Å outwards, and its nearest Y (at first 2.17 Å away) moves about 0.15 Å outwards. At a charge of 0, with one unpaired electron and 71% of the atoms' spin on one Y and one Al, its nearest Al (at first 1.80 Å away) moves about 0.05 Å inwards, and its nearest Y (at first 2.17 Å away) moves about 0.05 Å inwards. At a charge of −1, its nearest Al (at first 1.80 Å away) moves about 0.65 Å inwards, and its nearest Y (at first 2.17 Å away) moves about 0.15 Å inwards.", "These energies put the crystal 43 meV per atom above its competing phases of other formulas, so it is taken as level with them, which narrows the chemical potentials' range or fixes them.", "At a charge of 0 the defect can capture a hole from the valence-band top, which frees 7.08 eV. The atoms then move, by 2.9 amu^½ Å in mass-weighted distance, and give 2.08 eV to phonons, so the emission peaks at 5.00 eV. Of that relaxation, 0.73 eV is the correction for the cell's size, mostly for the ions' polarisation beyond it. The motion and its forces are only those within the cell. By the forces that set off that motion, the phonons' mean energy is 56 meV, and so the Huang–Rhys factor is 37. That makes the band 0.80 eV wide at half its height in the cold, and 0.90 eV at 300 K. The two states' parabolas cross 3.0 eV up, which is the classical barrier to capture without light. Any error in HSE06's gap passes into these energies. Stiff modes rule the phonons' mean energy, so the Huang–Rhys factor is a lower bound. The hole is taken from its band's edge, though by this method it first traps itself in this crystal, by 1.68 eV, which would lower the zero-phonon line by as much. In our tests in GaN, this method's emission peaks were 0.15 to 0.9 eV too low.", "With the Fermi level at the valence-band top, the formation energy is 30.75 eV at a charge of −3. By these runs that charge is never stable, and in a larger cell the defect may not keep it.", "F₂ is taken as no richer than at 1000 K and 1 bar, and all else is at 0 K. With the Fermi level less than 5.15 eV above the valence-band top its energy is below zero, so it would form until it had pushed the Fermi level back.", "HSE06 often makes so wide a gap too narrow, by a few tenths of an eV or, in the widest, by over 2 eV, so levels may lie further from one edge or both than is given, and one just inside the true gap may be missed. The edges' error also passes into the formation energies of charged states, and of those with a shallow or localised carrier."]}, "run_times": {"this_property": ["Our DFT code, r²SCAN single point (8 atoms, 4×4×4 k-mesh): 6 s on 4 vCPUs (Intel Xeon).", "Our DFT code, HSE06 single point (8 atoms, 4×4×4 k-mesh): 13 s on 16 vCPUs (Intel Xeon).", "Our DFT code, r²SCAN single point with band energies (8 atoms, 5×5×5 k-mesh, bands at 4 k-points): 6 s on 4 vCPUs (Intel Xeon).", "Our DFT code, r²SCAN DFPT Γ-point phonons, permittivity and Born charges with their ground state (8 atoms, 4×4×4 k-mesh, further k-points of its own for the field's response): 30 s on 4 vCPUs (Intel Xeon).", "pydefect, finite-size charge corrections, 19 runs: 2 to 4 s each on 4 vCPUs, summing to 50 s.", "Its runs, timed or not, include those on the perfect crystal, and any on an element, but not those behind its hull of competing phases."]}}